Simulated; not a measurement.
{"formula": "RbLi6(BO3)2F", "space_group": "Pnma", "property": "band gap", "method": {"name": "HSE06, without phonons or spin–orbit coupling, but for the values that name the coupling", "program": "dft"}, "notes": ["HSE06's band edges were sought on its k-mesh, at points where the ground state's bands lie at or near their edges, and where its own levels pointed to a narrower gap. So a place that symmetry doesn't fix is usually taken from those bands, and is only rough.", "Coordinates of k are in the reciprocal axes of the conventional cell."], "structure": {"cell": {"a": 8.427, "b": 15.972, "c": 5.08}, "sites": [["Rb", "4c", 0.1245, 0.25, 0.1127], ["Li", "8d", 0.0729, 0.0579, 0.8636], ["Li", "8d", 0.2001, 0.0372, 0.2981], ["Li", "8d", 0.2135, 0.6391, 0.1176], ["B", "8d", 0.0704, 0.587, 0.5946], ["O", "8d", 0.071, 0.1055, 0.5229], ["O", "8d", 0.0776, 0.5713, 0.8642], ["O", "8d", 0.2096, 0.5773, 0.4518], ["F", "4c", 0.3171, 0.25, 0.5907]], "relaxed_in": "r²SCAN", "starting_structure": "a measured one from the Crystallography Open Database"}, "values": {"band_gap_eV": 6.22, "gap_type": "indirect", "valence_top_at": "near k = (0, 0, 0.4)", "conduction_bottom_at": "Γ", "least_direct_gap_eV": 6.35, "least_direct_gap_at": "Γ", "band_gap_with_spin_orbit_eV": 6.22}, "ground_state": {"method": "r²SCAN", "program": "dft", "energy_above_hull_meV_per_atom": 5, "band_gap_eV": 5.12, "magnetic_order": "none"}, "notes_on_the_results": {"notes": ["Spin–orbit coupling doesn't change the gap in r²SCAN on this structure, and so is taken not to change HSE06's."], "on_the_method": {"known_error": "In our tests on 19 crystals other than halides to which it gave over 6 eV, HSE06 missed the measured gap, mostly an edge of absorption, by 0.65 eV on average, and was usually too narrow."}}, "run_times": {"this_property": ["HSE06 single point with band energies (64 atoms, 8 k-points, bands at 5 k-points): 38 s on 16 vCPUs (AMD EPYC).", "r²SCAN+SOC single point with band energies (64 atoms, 12 k-points, with a search for the band edges over many further k-points): 32 s on 16 vCPUs (AMD EPYC).", "Together these used 19 vCPU-minutes.", "Of these, the runs added for a study of the band edges with spin–orbit coupling (methods run: r²SCAN+SOC) used 8.5 vCPU-minutes.", "A calculation may also rest on runs that weren't added for it."]}}